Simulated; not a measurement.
{"formula": "ZrTeSeS", "space_group": "P2_1/m", "property": "surface energy and work function", "of": {"face": "(1 0 -1)", "termination": "Te, with S at 0.49 Å beneath it as cut"}, "method": {"name": "r²SCAN+rVV10 on a slab", "program": "dft", "known_error": "In our r²SCAN tests, work functions were 0.2 eV too low on average and up to 0.7 (37 faces of 16 crystals), and five elements' mean surface energies within 21% of measurement; compounds' are untested."}, "notes": ["The surface stress is rough: in our test on one face of a metal, it went from 0.8 to 1.9 N/m with the mesh and the thickness.", "Layers, chains or molecules can stay where the learned potential left them, with forces under the limit, so the outer atoms' moves are unsure.", "The cut breaks 5.4 Te–Se (2.88 Å) and 5.4 Zr–S (2.77 Å) bonds per nm², for the two new faces together.", "The slab is bare and stoichiometric. A learned potential (PET-OMat) chose its cut and starting positions, from which r²SCAN+rVV10 relaxed it. A reconstruction may have been missed, and no other thickness was tried.", "The values leave out spin–orbit coupling."], "caution": "Some of these results are doubtful; see the notes after them.", "values": {"surface_energy_J_per_m2": 0.37, "work_function_eV": null, "tensile_surface_stress_averaged_over_directions_N_per_m": 0.2, "outer_atoms_move_out_from_slab_middle_A": {"Te": 0.41}}, "structure": {"cell": {"a": 5.348, "b": 3.793, "c": 10.307, "beta": 110.14}, "sites": [["Zr", "2e", 0.1514, 0.25, 0.3605], ["Te", "2e", 0.2103, 0.25, 0.8473], ["Se", "2e", 0.7045, 0.25, 0.7935], ["S", "2e", 0.725, 0.25, 0.455]], "relaxed_in": "r²SCAN+rVV10", "starting_structure": "a calculated one from the Open Quantum Materials Database", "slab": {"atoms": 24, "thickness_A": 15.8, "surface_cell": {"a": 3.79, "b": 9.84, "gamma": 90.0}}}, "ground_state": {"method": "r²SCAN+rVV10", "program": "dft", "energy_above_hull_meV_per_atom": 53, "magnetic_order": "none"}, "notes_on_the_results": {"notes": ["The crystal has next to no gap, but the slab has one of 0.40 eV, and its Fermi level is taken at the middle of that. So its levels are unreliable, and aren't given as values.", "Another cut of this face gives 0.35 J/m².", "The remaining notes are on the crystal's structure and ground state.", "The crystal's relaxation moved far from the starting structure.", "The ground state's bands, in r²SCAN+rVV10, touch or overlap only slightly, and that functional can close a real gap."]}, "run_times": {"this_property": ["The learned potential PET-OMat, first guess at the structure, which DFT may not use (8 atoms): 9 s on 4 vCPUs (AMD EPYC).", "The learned potential PET-OMat, screening and relaxations of candidate slabs, 3 runs (at most 112 atoms): from 44 s (1 face) to 2.6 min (13 faces) on 16 vCPUs (AMD EPYC), summing to 4.3 min.", "r²SCAN+rVV10 relaxation in a fixed cell, 4 runs (cell with vacuum): from 20 s (16 atoms, 70 k-points, 4 steps) to 87 s (24 atoms, 40 k-points, 7 steps) on 16 vCPUs (Intel Xeon), summing to 4.0 min.", "r²SCAN+rVV10 single point, 7 runs: from 11 s (8 atoms, 1,170 k-points) to 63 s (24 atoms, 90 k-points, cell with vacuum) on 16 vCPUs, summing to 3.3 min.", "r²SCAN+rVV10 single point with band energies, 4 runs (cell with vacuum): from 13 s (16 atoms, 165 k-points, bands at 33 k-points) to 69 s (24 atoms, 90 k-points, bands at 21 k-points) on 16 vCPUs, summing to 2.4 min.", "Together these used 3.7 vCPU-hours.", "These runs were for 4 cuts of its faces together."]}}